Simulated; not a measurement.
{"formula": "K2ZrF6", "space_group": "Cmcm", "property": "infrared spectrum", "method": {"name": "r²SCAN, from the harmonic vibrations at Γ and the Born charges", "program": "dft", "known_error": "In our tests of r²SCAN on 200 measured infrared and Raman lines of 41 crystals, half of the frequencies were within 1.6% and nine in ten within 7%, soft ones worst, but no intensity was compared with a measurement."}, "notes": ["By symmetry, the optical modes are 9Ag + 7B1g + 4B2g + 7B3g, seen in Raman spectra alone; 6B1u + 8B2u + 6B3u, seen in infrared spectra alone; and 4Au, seen in neither.", "Only a few kinds of bond are examined in naming a mode's motion, so it may also stretch others.", "The lines are at their harmonic, transverse frequencies, and a negative one is imaginary. Stability away from Γ wasn't calculated. Intensities are areas, averaged over directions and for a mole of the formula as it's written. A relative one has the largest as 100, and is null where symmetry forbids the line. Brackets give the direction of the field that is absorbed. Only the main shares of the kinetic energy are given.", "The remaining notes are on the crystal's structure and ground state.", "A measured crystal that otherwise matches it is reported with a distortion to a lower symmetry, which the calculated one lacks.", "The gap of a halide in r²SCAN is typically 25 to 35% too narrow, by our tests."], "caution": "Some of these results are doubtful; see the notes after them.", "structure": {"cell": {"a": 6.569, "b": 11.459, "c": 6.872}, "sites": [["K", "8f", 0, 0.1553, -0.0001], ["Zr", "4c", 0, 0.5521, 0.25], ["F", "8f", 0, 0.3996, 0.0476], ["F", "8g", 0.1905, 0.6995, 0.25], ["F", "8g", 0.2071, 0.9917, 0.25]], "relaxed_in": "r²SCAN", "starting_structure": "a calculated one from the Materials Project"}, "values": {"infrared_active_lines": 20, "strongest_line_cm-1": null, "as_calculated_for_the_unstable_structure": {"strongest_line_cm-1": 451, "its_intensity_km_per_mol": 560, "total_intensity_km_per_mol": 2294, "highest_polar_longitudinal_frequency_cm-1": 564, "lines": [{"frequency_cm-1": -36, "symmetry": "B2g", "relative_intensity": null, "raman_active": true, "kinetic_energy": "F 81%, K 19%"}, {"frequency_cm-1": 70, "symmetry": "Au", "relative_intensity": null, "raman_active": false, "kinetic_energy": "F 79%, K 21%"}, {"frequency_cm-1": 80, "symmetry": "B3u (∥ a)", "relative_intensity": 11, "raman_active": false, "kinetic_energy": "F 63%, K 34%"}, {"frequency_cm-1": 87, "symmetry": "B1g", "relative_intensity": null, "raman_active": true, "kinetic_energy": "F 73%, K 21%"}, {"frequency_cm-1": 92, "symmetry": "B1u (∥ c)", "relative_intensity": 0, "raman_active": false, "kinetic_energy": "K 79%, Zr 15%"}, {"frequency_cm-1": 99, "symmetry": "B3g", "relative_intensity": null, "raman_active": true, "kinetic_energy": "K 95%"}, {"frequency_cm-1": 111, "symmetry": "Au", "relative_intensity": null, "raman_active": false, "kinetic_energy": "K 78%, F 22%"}, {"frequency_cm-1": 117, "symmetry": "B1g", "relative_intensity": null, "raman_active": true, "kinetic_energy": "F 56%, Zr 22%, K 22%"}, {"frequency_cm-1": 119, "symmetry": "Ag", "relative_intensity": null, "raman_active": true, "kinetic_energy": "Zr 42%, F 40%, K 18%"}, {"frequency_cm-1": 126, "symmetry": "B1u (∥ c)", "relative_intensity": 3, "raman_active": false, "kinetic_energy": "K 75%"}, {"frequency_cm-1": 133, "symmetry": "B2g", "relative_intensity": null, "raman_active": true, "kinetic_energy": "K 79%, F 21%"}, {"frequency_cm-1": 134, "symmetry": "B3g", "relative_intensity": null, "raman_active": true, "kinetic_energy": "K 75%, F 24%"}, {"frequency_cm-1": 135, "symmetry": "B2u (∥ b)", "relative_intensity": 18, "raman_active": false, "kinetic_energy": "K 72%, F 17%"}, {"frequency_cm-1": 150, "symmetry": "B1u (∥ c)", "relative_intensity": 36, "raman_active": false, "kinetic_energy": "F 79%"}, {"frequency_cm-1": 151, "symmetry": "Ag", "relative_intensity": null, "raman_active": true, "kinetic_energy": "K 95%"}, {"frequency_cm-1": 156, "symmetry": "B3g", "relative_intensity": null, "raman_active": true, "kinetic_energy": "F 73%, K 27%"}, {"frequency_cm-1": 158, "symmetry": "B1g", "relative_intensity": null, "raman_active": true, "kinetic_energy": "K 55%, F 27%, Zr 18%"}, {"frequency_cm-1": 170, "symmetry": "B3u (∥ a)", "relative_intensity": 15, "raman_active": false, "kinetic_energy": "F 58%, K 37%"}, {"frequency_cm-1": 172, "symmetry": "Ag", "relative_intensity": null, "raman_active": true, "kinetic_energy": "K 85%"}, {"frequency_cm-1": 182, "symmetry": "B2u (∥ b)", "relative_intensity": 6, "raman_active": false, "kinetic_energy": "K 93%"}, {"frequency_cm-1": 185, "symmetry": "Au", "relative_intensity": null, "raman_active": false, "kinetic_energy": "F 99%"}, {"frequency_cm-1": 191, "symmetry": "B3g", "relative_intensity": null, "raman_active": true, "kinetic_energy": "F 64%, Zr 33%"}, {"frequency_cm-1": 195, "symmetry": "B1u (∥ c)", "relative_intensity": 27, "raman_active": false, "kinetic_energy": "F 90%"}, {"frequency_cm-1": 203, "symmetry": "B2g", "relative_intensity": null, "raman_active": true, "kinetic_energy": "F 98%"}, {"frequency_cm-1": 235, "symmetry": "B1g", "relative_intensity": null, "raman_active": true, "kinetic_energy": "F 82%, Zr 17%"}, {"frequency_cm-1": 239, "symmetry": "B2u (∥ b)", "relative_intensity": 6, "raman_active": false, "kinetic_energy": "F 91%"}, {"frequency_cm-1": 242, "symmetry": "Ag", "relative_intensity": null, "raman_active": true, "kinetic_energy": "F 77%, Zr 23%"}, {"frequency_cm-1": 252, "symmetry": "B2g", "relative_intensity": null, "raman_active": true, "kinetic_energy": "F 100%"}, {"frequency_cm-1": 295, "symmetry": "B3u (∥ a)", "relative_intensity": 15, "raman_active": false, "kinetic_energy": "F 74%, Zr 26%"}, {"frequency_cm-1": 299, "symmetry": "Au", "relative_intensity": null, "raman_active": false, "kinetic_energy": "F 100%"}, {"frequency_cm-1": 302, "symmetry": "B3u (∥ a)", "relative_intensity": 2, "raman_active": false, "kinetic_energy": "F 99%"}, {"frequency_cm-1": 306, "symmetry": "B1u (∥ c)", "relative_intensity": 24, "raman_active": false, "kinetic_energy": "F 85%"}, {"frequency_cm-1": 307, "symmetry": "B1g", "relative_intensity": null, "raman_active": true, "kinetic_energy": "F 92%"}, {"frequency_cm-1": 321, "symmetry": "B3g", "relative_intensity": null, "raman_active": true, "kinetic_energy": "F 66%, Zr 34%"}, {"frequency_cm-1": 332, "symmetry": "B2u (∥ b)", "relative_intensity": 10, "raman_active": false, "kinetic_energy": "F 83%, Zr 15%", "motion": "stretches Zr–F"}, {"frequency_cm-1": 349, "symmetry": "Ag", "relative_intensity": null, "raman_active": true, "kinetic_energy": "F 89%"}, {"frequency_cm-1": 361, "symmetry": "B3u (∥ a)", "relative_intensity": 0, "raman_active": false, "kinetic_energy": "F 100%", "motion": "stretches Zr–F"}, {"frequency_cm-1": 368, "symmetry": "B1g", "relative_intensity": null, "raman_active": true, "kinetic_energy": "F 100%", "motion": "stretches Zr–F"}, {"frequency_cm-1": 370, "symmetry": "B1u (∥ c)", "relative_intensity": 59, "raman_active": false, "kinetic_energy": "F 90%", "motion": "stretches Zr–F"}, {"frequency_cm-1": 371, "symmetry": "Ag", "relative_intensity": null, "raman_active": true, "kinetic_energy": "F 98%"}, {"frequency_cm-1": 375, "symmetry": "B2u (∥ b)", "relative_intensity": 5, "raman_active": false, "kinetic_energy": "F 92%"}, {"frequency_cm-1": 378, "symmetry": "B3g", "relative_intensity": null, "raman_active": true, "kinetic_energy": "F 83%, Zr 17%", "motion": "stretches Zr–F"}, {"frequency_cm-1": 390, "symmetry": "B2u (∥ b)", "relative_intensity": 52, "raman_active": false, "kinetic_energy": "F 83%, Zr 16%", "motion": "stretches Zr–F"}, {"frequency_cm-1": 422, "symmetry": "Ag", "relative_intensity": null, "raman_active": true, "kinetic_energy": "F 88%", "motion": "stretches Zr–F"}, {"frequency_cm-1": 443, "symmetry": "B1g", "relative_intensity": null, "raman_active": true, "kinetic_energy": "F 70%, Zr 30%", "motion": "stretches Zr–F"}, {"frequency_cm-1": 444, "symmetry": "B3g", "relative_intensity": null, "raman_active": true, "kinetic_energy": "F 85%, Zr 15%", "motion": "stretches Zr–F"}, {"frequency_cm-1": 448, "symmetry": "B2u (∥ b)", "relative_intensity": 23, "raman_active": false, "kinetic_energy": "F 87%", "motion": "stretches Zr–F"}, {"frequency_cm-1": 451, "symmetry": "B3u (∥ a)", "relative_intensity": 100, "raman_active": false, "kinetic_energy": "F 66%, Zr 33%", "motion": "stretches Zr–F"}, {"frequency_cm-1": 454, "symmetry": "Ag", "relative_intensity": null, "raman_active": true, "kinetic_energy": "F 96%", "motion": "stretches Zr–F"}, {"frequency_cm-1": 522, "symmetry": "Ag", "relative_intensity": null, "raman_active": true, "kinetic_energy": "F 100%", "motion": "stretches Zr–F"}, {"frequency_cm-1": 542, "symmetry": "B2u (∥ b)", "relative_intensity": 0, "raman_active": false, "kinetic_energy": "F 100%", "motion": "stretches Zr–F"}]}}, "ground_state": {"method": "r²SCAN", "program": "dft", "energy_above_hull_meV_per_atom": 0, "magnetic_order": "none"}, "notes_on_the_results": {"notes": ["No line or strength counts as a value, since the structure is unstable.", "The Born charges, as means over directions and each element's atoms, are 1.22 for K, 4.45 for Zr and −1.15 for F. A line's dipole needn't follow from the mean Born charges, since their principal values run from −1.92 to −0.62 for F.", "An imaginary frequency means that in r²SCAN the crystal would distort along that vibration. Moving the atoms along the vibration at 36i cm⁻¹ would lower the space group to C2/c."]}, "run_times": {"this_property": ["r²SCAN DFPT Γ-point phonons, permittivity and Born charges with their ground state (18 atoms, 36 k-points, further k-points of its own for the field's response): 17 s on 16 vCPUs (AMD EPYC)."]}}